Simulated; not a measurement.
{"formula": "Ti2Co3Si", "space_group": "P6_3/mmc", "property": "magnetic moments under pressure", "method": {"name": "r²SCAN, from cells of slightly less and more volume with the shape and atoms relaxed, at 0 K", "program": "dft", "known_error": "In our tests of r²SCAN on three strongly magnetic metals, the net moment's fall with pressure was within 12% of the measured one in two of them, but three times too small in YFe₂, and in 29 crystals whose d ln m/d ln V was 1 or more, another meta-GGA found no magnetic order in half, and typically differed by a factor of two in the rest."}, "notes": ["The remaining notes are on the crystal's structure and ground state.", "r²SCAN puts the magnetic metals Cr, Fe and Co too low in energy beside many of their compounds, so one that has been made can seem unstable, most of all where that element is among its competing phases."], "caution": "The crystal's structure or ground state is in some doubt; see the notes after the results.", "structure": {"cell": {"a": 4.785, "c": 7.295}, "sites": [["Ti", "4f", "1/3", "2/3", 0.061], ["Co", "6h", 0.8291, 0.6582, 0.25], ["Si", "2a", 0, 0, 0]], "relaxed_in": "r²SCAN", "starting_structure": "a calculated one from the Open Quantum Materials Database"}, "values": {"log_moment_slope_with_log_volume": null, "hydrostatic_bulk_modulus_GPa": 214}, "ground_state": {"method": "r²SCAN", "program": "dft", "energy_above_hull_meV_per_atom": 94, "magnetic_order": "ferromagnetic", "kind_of_order_is_decided_in_this_method": false}, "notes_on_the_results": {"notes": ["With 2% less and more volume (steps of 0.02 in ln V), and the shape and atoms relaxed, in the same magnetic order, the pressure changes by +4.58 and −3.97 GPa, which is a bulk modulus of 214 GPa. Each 1% of volume changes a by 0.32% and c by 0.35%.", "The moments are lost when squeezed, so no slope is given. From the squeezed cell to the stretched one, the integral of the spin density's size is 0.000, 0.058 and 0.184 μB per atom.", "The remaining notes are on the crystal's structure and ground state.", "The magnetic order is undecided, since the lowest states are too close to rank with confidence. DFT often gives a metal weak moments that the real one lacks, so this one's may not be real."]}, "run_times": {"this_property": ["r²SCAN relaxation in a fixed cell, 6 runs (12 atoms, 847 k-points, spin-polarised): from 18 s to 2.1 min (both of those: 3 steps) on 16 vCPUs, summing to 4.0 min."]}}